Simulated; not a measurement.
{"formula": "Cs2Y2NpS6", "space_group": "C2/m", "property": "refractive index and optical absorption", "method": {"name": "r²SCAN+rVV10 by independent particles, moved to HSE06's gap, without excitons, local fields, phonons or spin–orbit coupling", "program": "dft", "known_error": "We have no test on magnets, and in our tests on 54 other crystals with direct gaps over 1.2 eV, it missed the refractive index measured below the gap by 3% on average."}, "notes": ["In a magnet one shift for all transitions is crude, and those within an ion's own shell, which colour many such crystals, are missing. With Np, spin–orbit coupling could lower the edge by anything from almost nothing to about 1.2 eV, and no value from this spectrum is corrected for that. If p, d or f levels of Np form a band edge, spin–orbit coupling mixes them, which can brighten a weak or forbidden transition, though not one that parity forbids, and can shrink the spread between polarisations. r²SCAN+rVV10 misplaces the f levels of Np, so the transitions from or to them are unreliable.", "Spin–orbit coupling, which is left out, splits a partly filled f shell, and may change the gap and this spectrum markedly.", "The onsets share the error of HSE06's gap. We have no test on such magnets, and in our tests on four magnetic dioxides of actinides HSE06 missed the measured gap by 0.3 eV on average.", "The remaining notes are on the crystal's structure and ground state.", "A partly filled 5f shell has several states in r²SCAN, and a calculation can end in one that is up to 0.1 eV per atom above the lowest, with another gap and another ranking of the magnetic orders.", "The ground state's moments on neptunium are the spins alone, without the orbital moments that spin–orbit coupling brings. The real moments on neptunium, and their order, may be quite different, or they may vanish.", "r²SCAN puts the filled 5f levels of neptunium too high and the empty ones too low, so the real gap may be much wider than r²SCAN's.", "With spin–orbit coupling a gap in r²SCAN+rVV10 is usually too narrow, so it needn't be nearer the real one than the gap without.", "r²SCAN+rVV10 can choose the wrong magnetic order, or give one to a crystal that really has none."], "caution": "The crystal's structure or ground state is in some doubt; see the notes after the results.", "values": {"refractive_index_at_long_wavelengths": 2.07, "electronic_permittivity": 4.29, "refractive_index_at_589_nm": 2.15, "refractive_index_at_589_nm_by_polarisation": {"perpendicular to the ab plane": 2.05, "at 3° from a": 2.19, "nearly perpendicular to the ac plane": 2.2}, "birefringence_at_long_wavelengths": 0.117, "birefringence_at_589_nm": 0.144, "abbe_number": 18, "onset_of_direct_absorption_at_1_per_μm_eV": 3.23, "onset_above_band_gap_eV": 0.19, "onset_of_direct_absorption_at_10_per_μm_eV": 4.0, "direct_absorption_at_589_nm_per_μm": 0, "efficiency_of_an_ideal_solar_cell_0.5_μm_thick_by_direct_absorption_percent": 1.5}, "structure": {"cell": {"a": 6.95, "b": 12.032, "c": 8.5, "beta": 106.15}, "sites": [["Cs", "4g", 0, 0.1685, 0], ["Y", "4h", 0, 0.3336, 0.5], ["Np", "2c", 0, 0, 0.5], ["S", "4i", 0.2671, 0, 0.3215], ["S", "8j", 0.2246, 0.1645, 0.6787]], "relaxed_in": "r²SCAN+rVV10", "starting_structure": "a calculated one from the Alexandria database"}, "ground_state": {"method": "r²SCAN+rVV10", "program": "dft", "energy_above_hull_meV_per_atom": 0, "magnetic_order": "antiferromagnetic", "kind_of_order_is_decided_in_this_method": false}, "notes_on_the_results": {"notes": ["Every transition is moved up by 1.51 eV, which makes the least direct gap 3.04 eV, as in HSE06. That is also its band gap.", "The transition across r²SCAN+rVV10's least direct gap is forbidden or nearly so: its Kane energy 2|p|²/m is under 0.01 eV. The first transition at that point whose mean Kane energy is 1 eV or more lies 2.01 eV higher.", "Some polarisation reaches 1 per μm at 3.19 eV, and at 3.81 eV all of them do, a spread of 0.62 eV. The first polarisation lies at 40° from a and the last at 49° from b, 85° apart. In between, the strongest absorption falls back to 0.02 per μm, at 3.64 eV.", "Up to 10 eV, the mean ε₂, smoothed by 0.1 eV, has peaks of 2.3 at 4.3 eV, 5.0 at 5.9 eV and 6.6 at 8.4 eV.", "Sunlight (AM1.5G) offers 1.7 mA/cm² above the band gap of 3.04 eV, of which a film 500 nm thick on a mirror, with no reflection at its front, absorbs 0.6. With only the radiative loss of a perfect absorber with that gap, a film's efficiency would be 1.5%.", "The remaining notes are on the crystal's structure and ground state.", "The magnetic order is undecided, since the orders that were compared may have ended in different structures or states."]}, "run_times": {"this_property": ["HSE06 single point with band energies, 2 runs (22 atoms, 12 k-points, bands at 8 k-points, spin-polarised): 12 to 14 min each on 32 vCPUs (Intel Xeon).", "PBEsol+U single point, 2 runs (22 atoms, 6 k-points, spin-polarised): 21 s to 7.0 min each on 4 vCPUs (Intel Xeon).", "PBEsol+U search for the lowest filling of the orbitals (22 atoms, 6 k-points, spin-polarised, light settings): 3.4 min on 4 vCPUs (Intel Xeon).", "r²SCAN+rVV10 single point with independent-particle optics, 2 runs (22 atoms, 72 k-points, spin-polarised): 2.3 min (1 k-point for the optics, 86 empty bands) and 66 min (163 empty bands, k·p interpolation between the k-points) on 16 vCPUs.", "Together these used 32 vCPU-hours."]}}